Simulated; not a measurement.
{"formula": "MoMnAs2", "space_group": "Pmn2_1", "property": "surface energy and work function", "of": {"face": "(0 0 1)", "terminations": ["half a plane of As, with Mo at 0.76 Å beneath it as cut", "half a plane of As, with As at 0.94 Å and Mn at 1.71 Å beneath it as cut"]}, "method": {"name": "r²SCAN on a slab", "program": "dft", "known_error": "In our r²SCAN tests on four faces of Fe and Ni, work functions were 0.25 to 1.0 eV too low, and Fe's mean surface energy matched measurement; other magnets' are untested."}, "notes": ["The slab was started in the crystal's magnetic order, and no other was tried at the face.", "The surface stress is rough: in our test on one face of a metal, it went from 0.8 to 1.9 N/m with the mesh and the thickness.", "The moments are sizes, for each element's outermost atoms, however deep those lie. Each is within a sphere whose radius is about 0.4 of its atom's shortest bond, so a change in that bond at the face changes the value by that alone.", "The cut leaves half of one plane on each side, and a face that ends in a whole plane can have very different values.", "The cut breaks 12.4 Mn–As (2.48 to 2.70 Å), 12.4 Mo–As (2.48 to 2.69 Å) and 9.9 Mo–Mn (3.00 Å) bonds per nm², for the two new faces together.", "The slab's two sides differ, so its energy and stress are their means, and any pair of numbers is in the order of the terminations.", "The slab is bare and stoichiometric. A learned potential (PET-OMat) chose its cut and starting positions, from which r²SCAN relaxed it, with its middle held. A reconstruction may have been missed, and no other thickness was tried.", "The remaining notes are on the crystal's structure and ground state.", "r²SCAN can give a metal moments that are too large, or that the real one lacks, and can choose the wrong order."], "caution": "Some of these results are doubtful; see the notes after them.", "structure": {"cell": {"a": 3.41, "b": 5.903, "c": 6.403}, "sites": [["Mo", "2a", 0, 0.2467, 0], ["Mn", "2a", 0, 0.7465, 0.1139], ["As", "2a", 0, 0.0524, 0.3806], ["As", "2a", 0, 0.5506, 0.733]], "relaxed_in": "r²SCAN", "starting_structure": "a calculated one from the Materials Project", "slab": {"atoms": 32, "thickness_A": 12.8, "surface_cell": {"a": 6.82, "b": 6.82, "gamma": 60.0}}}, "values": {"mean_surface_energy_J_per_m2": 1.22, "work_function_eV": [4.42, 4.79], "mean_tensile_surface_stress_averaged_over_directions_N_per_m": -0.5, "outer_atoms_move_out_from_slab_middle_A": [{"As": -0.41}, {"As": -0.01}], "moment_within_spheres_of_topmost_atoms_μB": [{"Mn": 3.78}, {"Mn": 3.95}], "their_moment_within_spheres_in_the_crystal_μB": [{"Mn": 3.38}, {"Mn": 3.38}]}, "ground_state": {"method": "r²SCAN", "program": "dft", "energy_above_hull_meV_per_atom": 34, "magnetic_order": "ferromagnetic"}, "notes_on_the_results": {"notes": ["Relaxing forms new Mo–Mo bonds of 2.73 Å.", "It moves Mo atoms by up to 2.0 Å, so the values are of a face that has rearranged, and may no longer end as it was cut.", "Another cut of this face gives 1.35 J/m², as the mean of its two sides."]}, "run_times": {"this_property": ["The learned potential PET-OMat, first guess at the structure, which DFT may not use (8 atoms): 14 s on 4 vCPUs (AMD EPYC).", "The learned potential PET-OMat, screening and relaxations of candidate slabs, 3 runs (at most 96 atoms): from 36 s (1 face) to 4.9 min (14 faces) on 16 vCPUs (AMD EPYC), summing to 6.2 min.", "r²SCAN relaxation in a fixed cell (24 atoms, 55 k-points, spin-polarised, cell with vacuum, 9 steps): 12 s on one H100 GPU.", "r²SCAN relaxation in a fixed cell, 3 runs (spin-polarised, cell with vacuum): from 84 s (16 atoms, 77 k-points, 6 steps) to 3.4 min (32 atoms, 36 k-points, 8 steps) on 16 vCPUs (Intel Xeon), summing to 6.3 min.", "r²SCAN single point, 2 runs (spin-polarised): 4.4 min (8 atoms, 1,680 k-points) and 30 min (24 atoms, 112 k-points, cell with vacuum) on 4 vCPUs.", "r²SCAN single point, 6 runs (spin-polarised): from 24 s (8 atoms, 1,584 k-points) to 2.0 min (32 atoms, 64 k-points, cell with vacuum) on 16 vCPUs, summing to 7.8 min.", "Together these used 7.7 vCPU-hours and 12 s of an H100.", "These runs were for 4 cuts of its faces together."]}}